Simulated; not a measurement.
{"formula": "V6WAl", "space_group": "Pm-3", "property": "plasma frequency and Fermi velocity", "method": {"name": "r²SCAN", "program": "The DFT code and BoltzTraP2 26.3.1", "known_error": "In our tests on 28 metals, its plasma frequencies missed the measured ones by 13% in the median and were mostly too high, most of all in the magnets Fe and FeSn, at 1.7 and 2.6 times the measured."}, "notes": ["BoltzTraP2 interpolated the bands from 292 irreducible k-points. The sums over the Fermi surface are at 300 K, without spin–orbit coupling. The plasma frequency is Drude's, unscreened. All electrons are taken to have one mean free path λ, which isn't calculated. Correlations that make electrons heavier are left out."], "values": {"plasma_frequency_eV": 2.7, "rms_fermi_velocity_1e5_m_per_s": 2.01, "resistivity_times_mean_free_path_1e-16_ohm_m2": 14.5}, "structure": {"cell": {"a": 4.804}, "sites": [["V", "6f", 0.2472, 0, 0.5], ["W", "1a", 0, 0, 0], ["Al", "1b", 0.5, 0.5, 0.5]], "relaxed_in": "r²SCAN", "starting_structure": "a calculated one from the Alexandria database"}, "ground_state": {"method": "r²SCAN", "program": "dft", "energy_above_hull_meV_per_atom": 75, "magnetic_order": "none"}, "notes_on_the_results": {"notes": ["On their own k-mesh, these sums have 0.96 states per eV and atom at the Fermi level.", "The remaining notes are on the crystal's structure and ground state.", "Another structure of this formula, one from Alexandria in space group Amm2, lies 26 meV per atom below the crystal."]}, "run_times": {"this_property": ["r²SCAN single point with band energies, 2 runs (8 atoms, 432 k-points): 9 s (bands at 48 k-points) and 12 s (bands at 121 k-points) on 4 vCPUs (AMD EPYC).", "r²SCAN single point with band energies, 3 runs (8 atoms, 432 k-points): from 8 s (bands at 292 k-points) to 11 s (bands at 320 k-points) on 16 vCPUs (AMD EPYC), summing to 30 s.", "BoltzTraP2, band interpolation and Boltzmann transport, 3 runs (8 atoms, 9 bands): from 4 s (48 irreducible k-points) to 4 s (292 irreducible k-points) on 4 vCPUs (Intel Xeon), summing to 12 s.", "Together these used 10 vCPU-minutes."]}}